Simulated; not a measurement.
{"formula": "LiY2TaO6", "space_group": "R3", "property": "electric field gradients and quadrupole couplings", "method": {"name": "r²SCAN", "program": "dft", "known_error": "In our tests on 74 crystals, 83 quadrupole couplings of various elements lay typically 10% from the measured ones, and within 25% four times in five, though small ones can be far off."}, "notes": ["The gradients are for atoms at rest. Vzz is the tensor's principal value of largest size. A coupling is the size of eQVzz/h, for the isotope's tabulated quadrupole moment Q (Stone, IAEA, INDC(NDS)-0833, 2021). A site's number counts its element's sites in the structure's order.", "Spin–orbit coupling is left out, which can move the gradients at and beside Ta. In our tests it moved some heavy elements' by next to nothing, and Bi's in Bi₂Se₃ by over half.", "The remaining notes are on the crystal's structure and ground state.", "In a wide-gap oxide of Ti, V, Nb, Ta, Mo or W, the gap in r²SCAN is typically 0 to 15% below the measured edge of absorption, by our tests."], "caution": "Some of these results are doubtful; see the notes after them.", "values": {"sites": {"Li": {"Vzz_1e21_V_per_m2": 0.177, "asymmetry": 0.0, "Vzz_axis": "along c", "isotope": "7Li", "quadrupole_coupling_size_MHz": 0.171, "highest_NQR_line_MHz": 0.086}, "Y1": {"Vzz_1e21_V_per_m2": 9.09, "asymmetry": 0.0}, "Y2": {"Vzz_1e21_V_per_m2": 2.76, "asymmetry": 0.0}, "Ta": {"Vzz_1e21_V_per_m2": 9.16, "asymmetry": 0.0, "isotope": "181Ta", "quadrupole_coupling_size_MHz": 702, "highest_NQR_line_MHz": 150}, "O1": {"Vzz_1e21_V_per_m2": -1.73, "asymmetry": 0.93, "isotope": "17O", "quadrupole_coupling_size_MHz": 1.07, "highest_NQR_line_MHz": 0.286}, "O2": {"Vzz_1e21_V_per_m2": 0.83, "asymmetry": 0.74, "isotope": "17O", "quadrupole_coupling_size_MHz": 0.514, "highest_NQR_line_MHz": 0.142}}}, "structure": {"cell": {"a": 5.524, "c": 14.63}, "sites": [["Li", "3a", 0, 0, 0], ["Y", "3a", 0, 0, 0.2384], ["Y", "3a", 0, 0, 0.7388], ["Ta", "3a", 0, 0, 0.5287], ["O", "9b", 0.0202, 0.7296, 0.622], ["O", "9b", 0.0474, 0.3405, 0.1325]], "relaxed_in": "r²SCAN", "starting_structure": "a calculated one from the Alexandria database"}, "ground_state": {"method": "r²SCAN", "program": "dft", "energy_above_hull_meV_per_atom": 66, "magnetic_order": "none"}, "notes_on_the_results": {"notes": ["Where the asymmetry is near 1, Vzz's sign and axis say little."]}, "run_times": {"this_property": ["r²SCAN single point with electric field gradients (10 atoms, 7×7×7 k-mesh): 32 s on 4 vCPUs (Intel Xeon)."]}}